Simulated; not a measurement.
{"step": "CH3OH* → CH3* + OH*", "face": "NbSi₂(10-12)", "about": "Part of a network of reactions for the thermal atomic layer deposition of NbSi2 on itself. The slab was cut from the crystal at rev-vdW-DF2's lattice (a = 4.810, c = 6.607 Å), and is 7.6 Å thick, with its lowest 52% of atoms held and Si outermost. In rev-vdW-DF2 it had the lowest surface energy, by only 1 to 3%, of 24 endings of 6 low-index faces that aren't polar, each in its smallest cell, at chemical potentials midway between those of the film's equilibria with its two neighbouring solids. In rev-vdW-DF2's tests of this slab with Cl, CO and an adatom, a finer k-mesh than the energies' moved an energy of adsorption by up to 0.006 eV (0.5%), a wider cell (where the site was the same) by 0.01 eV (1.0%), and more held layers by 0.03 eV (2.5%), where the percentages are of those energies' mean size.", "method": "Plane-wave PAW DFT in our DFT code. rev-vdW-DF2 made the structures and vibrations, from starts that learned potentials proposed, and r²SCAN+rVV10, optB88-vdW and RPBE are single points on those structures. optB88-vdW is close kin to rev-vdW-DF2, so their agreement shows little, and RPBE has no dispersion, so it binds large fragments too weakly. A star marks what is adsorbed. Each fragment is alone in its cell on a clean face, where a film that grows is crowded and rough. Energies are electronic, with no zero-point energy unless they say so. The slab is Nb27Si60, with its lowest 45 atoms held, in a cell of 1.53 nm² by 25 Å, with a dipole correction. Its k-mesh is 2×2 shifted for structures and 3×3 shifted for energies, which are extrapolated from a Gaussian smearing of 0.2 eV. Each energy had a search for lower electronic states. rev-vdW-DF2's also tested for a magnet, and the other methods have spin only where it found one. Wavenumbers are with the slab held still, so by the reduced mass the stretch of a bond to one of its atoms is too low, by up to about half where that atom is much the lighter. Reactants and products are each at their lowest found, and apart, from runs that aren't among those timed here. Free molecules and solids were relaxed in rev-vdW-DF2 too, in cells and meshes of their own, and each method has one cutoff for them and the slab. Atoms count as bonded within 1.22 times the sum of their covalent radii plus 0.1 Å, and hollows of different stacking aren't told apart.", "search": "The learned potential PET-MAD began 18 scans and 40 guesses with the bonds half made, and refined the lowest, which it also tried at 24 other places. Another learned potential climbed from 32 copies of the lowest tops. DFT tried 4 of the lowest paths, and a lower one may exist. Moves between sites and conformers are taken to be faster than the step. One calculator jumped between all these structures, which is the likely cause of any warning on its trajectory's energy.", "known_errors": ["Against 15 barriers of small molecules on Ru, Rh, Ir and NiAl, derived from measurements (three are those of functionals that match molecular beams, one of them RPBE), the mean absolute error was 0.41 eV (46% of the mean size) in rev-vdW-DF2, 0.50 (55%) in r²SCAN+rVV10, 0.35 (39%) in optB88-vdW and 0.16 (18%) in RPBE. On average rev-vdW-DF2 put the 7 from the gas 0.56 eV (77%) too low, the 5 splittings on the surface 0.29 eV (31%) too low and the 3 recombinations 0.28 eV (22%) too high. In rev-vdW-DF2, 29 differences between them of over 0.2 eV (0.87 on average) were 58% off, and 86% had the right sign. So rev-vdW-DF2 missed our pass mark (0.2 eV and 25%, with differences under 50% off and 85% right in sign). RPBE met it. Trends between faces are barely tested. No measured case had a halogen, a precursor or a large ligand, or was on Mo or a silicide.", "A random 162 steps were searched again on PET-MAD alone, about three times as hard and from another seed. In rev-vdW-DF2 its top was over 0.1 eV lower (about 14% of a typical barrier) in 24, and that much higher in 11. Only 10 of the lower ones were converged saddles that lead to the products, and those were at most 0.5 eV lower.", "As a test of the program alone, VASP made r²SCAN+rVV10 single points on the same structures for 1099 steps of smaller fragments without spin. Its barriers differed from our DFT code's by a mean 0.004 eV (0.6% of their mean size), and by at most 0.03."], "outcome": "The top is a saddle that was converged on DFT's forces, with a negative curvature along its mode. DFT relaxations from its two sides gave the structures before and after it. Those could stop at 0.05 eV/Å, so either may be a shelf and no true minimum.", "top_above_the_reactants_eV": {"rev-vdW-DF2": 0.91, "r²SCAN+rVV10": 0.76, "optB88-vdW": 0.83, "RPBE": 0.96, "range": "0.20 eV, 23% of their mean size (0.15 eV without RPBE)"}, "top_above_the_free_molecule_eV": {"rev-vdW-DF2": 0.3, "r²SCAN+rVV10": 0.08, "optB88-vdW": 0.2, "RPBE": 0.89, "range": "0.81 eV, 220% of their mean size (0.22 eV without RPBE)", "signs": "agree"}, "reaction_energy_eV": {"rev-vdW-DF2": -1.91, "r²SCAN+rVV10": -2.15, "optB88-vdW": -1.89, "RPBE": -1.7, "range": "0.45 eV, 24% of their mean size (0.26 eV without RPBE)", "signs": "agree"}, "rates": {"about": "By transition-state theory, at kT/h over the highest in free energy of the top and the two sides, with no tunnelling, diffusion or count of equivalent paths. Where two fragments meet, a constant is per site, and is to be multiplied by both coverages. The adsorbate's atoms vibrate harmonically on a rigid slab, with imaginary modes and those under 50 cm⁻¹ raised to that, which understates the entropy of what is loosely bound.", "°C": [200, 300, 400], "forward": {"rev-vdW-DF2_zero_point_change_to_the_top_eV": -0.17, "rev-vdW-DF2_prefactor_over_the_top_at_300_°C_per_s": "2.0e+13", "log10_rate_constant_per_s": {"rev-vdW-DF2": [5.3, 6.8, 7.9], "r²SCAN+rVV10": [6.9, 8.1, 9.0], "optB88-vdW": [6.1, 7.5, 8.4], "RPBE": [4.8, 6.4, 7.5], "range": [2.1, 1.7, 1.5], "range_without_RPBE": [1.6, 1.3, 1.1]}}, "backward": {"rev-vdW-DF2_zero_point_change_to_the_top_eV": -0.08, "rev-vdW-DF2_prefactor_over_the_top_at_300_°C_per_s": "2.6e+14", "log10_rate_constant_per_s": {"rev-vdW-DF2": [-14.9, -9.7, -6.0], "r²SCAN+rVV10": [-15.9, -10.5, -6.7], "optB88-vdW": [-13.9, -8.9, -5.3], "RPBE": [-13.2, -8.3, -4.8], "range": [2.7, 2.2, 1.9], "range_without_RPBE": [2.0, 1.6, 1.4]}}, "from_the_gas": {"about": "Of an ideal gas that is trapped at every collision, and then either leaves or takes this step, on 15 sites a nm².", "collisions_per_site_and_s_at_10_Pa": [14000.0, 13000.0, 12000.0], "log10_chance_per_collision": {"rev-vdW-DF2": [-5.1, -4.5, -4.1], "r²SCAN+rVV10": [-2.7, -2.6, -2.4], "optB88-vdW": [-4.1, -3.7, -3.4], "RPBE": [-11.3, -9.7, -8.5], "range": [8.6, 7.1, 6.1], "range_without_RPBE": [2.4, 1.9, 1.7]}}}, "in_rev-vdW-DF2": {"apart": {"CH3OH*": "O to 1 Nb", "CH3*": "C to 1 Nb and 1 Si; H to 1 Nb", "OH*": "O to 1 Nb and 1 Si"}, "along_the_path": {"before": {"eV_against_the_top_on_the_structures_mesh": -0.92, "parting_C1–O5_Å": 1.47, "bonded": "O to 1 Si"}, "top": {"eV_against_the_top_on_the_structures_mesh": 0.0, "parting_C1–O5_Å": 2.26, "bonded": "O to 1 Nb and 1 Si"}, "after": {"eV_against_the_top_on_the_structures_mesh": -2.68, "parting_C1–O5_Å": 4.16, "bonded": "C to 1 Si; O to 1 Nb and 1 Si"}}, "at_the_top": {"bonds_to_the_slab_Å": {"O5–Si(s)": [1.8], "O5–Nb(s)": [2.43]}, "own_bonds_Å": {"C1–H2": 1.09, "C1–H3": 1.09, "C1–H4": 1.09, "O5–H6": 0.99}, "bader_charge_e": -0.65, "bader_charges_e": {"C1": -0.04, "H2": 0.05, "H3": 0.04, "H4": 0.04, "O5": -1.3, "H6": 0.55}, "work_function_eV": {"clean": 4.98, "with_it": 4.67}, "d_band_centre_of_the_bonded_atoms_when_clean_eV": 0.61, "moment_of_the_cell_μB": 0.73, "largest_move_of_a_slab_atom_Å": 0.14, "wavenumbers_cm-1": "135i 49 62 98 198 211 395 460 500 574 808 827 1357 1361 3020 3197 3209 3442", "structure_Å": "C1 0.00 0.00 2.44; H2 -0.90 -0.33 1.93; H3 0.26 1.06 2.44; H4 0.46 -0.66 3.18; O5 1.41 -0.54 0.77; H6 2.11 -0.92 1.36; Nb(s) 1.25 -2.01 -1.17; Si(s) 2.13 0.56 -0.46"}}, "notes": ["The top's structure and vibrations were found without spin. Its single point has spin, which lowers it by 0.14 eV in rev-vdW-DF2.", "No barrier was sought between the gas and its adsorbed state."], "doubts": ["Some of these results are doubtful; see the notes after them."], "notes_on_the_results": {"doubts": ["The top has a force of 0.74 eV/Å in the run that gave its energy."]}, "run_times": ["a search for a fragment's poses with the learned potential PET-MAD (93 atoms): 346 s on 16 vCPUs (AMD EPYC).", "a search for a step's saddles with the learned potential PET-MAD (93 atoms): 1,130 s on 16 vCPUs (Intel Xeon).", "rev-vdW-DF2 search for a saddle and its ends in our DFT code, with the learned potential PET-MAD choosing the steps, 3 runs (93 atoms): 1,280 to 2,221 s each on 16 vCPUs (AMD EPYC, Intel Xeon).", "rev-vdW-DF2 relaxation of a slab in our DFT code (87 atoms): 33 s on 16 vCPUs (AMD EPYC).", "rev-vdW-DF2 single point on a slab in our DFT code, with a search for lower electronic states, 3 runs (87 to 93 atoms): 16 to 313 s each on 16 vCPUs (AMD EPYC).", "r²SCAN+rVV10 single point on a slab in our DFT code, with a search for lower electronic states, 2 runs (87 to 93 atoms): 89 to 270 s each on 16 vCPUs (AMD EPYC, Intel Xeon).", "optB88-vdW single point on a slab in our DFT code, with a search for lower electronic states, 2 runs (87 to 93 atoms): 48 to 579 s each on 16 vCPUs (AMD EPYC, Intel Xeon).", "RPBE single point on a slab in our DFT code, with a search for lower electronic states, 2 runs (87 to 93 atoms): 24 to 275 s each on 16 vCPUs (AMD EPYC, Intel Xeon).", "searches for saddles and their ends with a learned potential, and not DFT (93 atoms): 28 s on one shared H100.", "rev-vdW-DF2 force constants of an adsorbate by finite differences in our DFT code (93 atoms): 555 s on 16 vCPUs (AMD EPYC)."]}